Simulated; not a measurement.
{"material": "amorphous Co₆₀B₂₉Al₁₁", "nominal_atomic_percent": {"Al": 11.0, "B": 29.0, "Co": 60.0}, "how_its_cells_were_made": "The learned potential PET-OMat-S 1.0 cooled 4 melts of about 100 atoms (starting temperature 2500 to 2800 K) at 70 to 76 K/ps, with its pressure corrected to DFT's, to 45% of their starting temperature, and then to 300 K in a few ps. VASP, in r²SCAN at one k-point, with collinear spin from a ferromagnetic start, then relaxed each glass's atoms and volume at 0 K. So fast a quench leaves more disorder than a real glass has, and the composition may really crystallise or unmix.", "cell": "Number 3 of 4. One cell's values scatter about the glass's.", "atoms_in_the_cell": {"Al": 11, "B": 29, "Co": 60}, "structure": {"method": "A learned potential's quench, relaxed in r²SCAN by VASP.", "cubic_cell_side_angstrom": 9.809, "positions_angstrom": {"Al": [[1.91, 5.56, 9.26], [2.88, 7.04, 1.78], [1.38, 9.26, 0.63], [5.26, 8.32, 5.43], [4.13, 3.07, 0.39], [8.77, 8.58, 1.94], [0.91, 7.63, 5.29], [1.63, 3.45, 3.11], [1.58, 7.9, 8.04], [0.35, 2.18, 7.45], [0.56, 5.72, 1.97]], "B": [[8.57, 1.23, 4.39], [6.76, 1.21, 6.96], [2.21, 1.6, 1.55], [7.81, 8.06, 5.31], [3.71, 1.34, 7.82], [3.45, 6.64, 7.65], [8.34, 3.48, 8.74], [0.08, 3.37, 1.52], [3.99, 1.21, 1.83], [9.0, 2.65, 5.49], [6.27, 4.23, 5.83], [4.09, 5.37, 0.61], [1.46, 9.51, 3.96], [9.79, 4.79, 3.87], [6.07, 7.6, 0.15], [0.19, 5.55, 5.48], [9.75, 6.21, 8.34], [1.94, 0.77, 8.22], [5.37, 8.76, 8.82], [6.96, 2.87, 2.68], [6.36, 9.36, 2.04], [7.5, 4.68, 0.23], [6.92, 6.12, 3.18], [4.44, 2.01, 4.81], [2.97, 3.92, 6.65], [2.77, 7.9, 3.92], [9.13, 8.69, 6.63], [8.85, 0.77, 0.71], [4.59, 8.26, 2.93]], "Co": [[9.07, 2.85, 3.4], [1.01, 3.73, 5.4], [3.67, 4.75, 2.45], [5.28, 6.64, 1.82], [7.65, 6.61, 1.23], [7.07, 8.99, 7.41], [3.12, 7.44, 5.9], [5.13, 0.38, 3.47], [8.14, 2.76, 0.92], [1.85, 5.81, 4.07], [2.75, 1.95, 6.14], [8.15, 4.7, 2.44], [5.92, 4.59, 3.88], [6.7, 8.06, 3.47], [6.97, 0.06, 5.0], [9.23, 9.2, 4.38], [3.5, 3.85, 4.7], [3.1, 9.65, 5.11], [0.5, 0.83, 2.51], [5.98, 4.22, 1.46], [5.9, 1.55, 1.07], [4.78, 9.07, 0.96], [8.21, 4.5, 5.09], [3.94, 7.19, 9.46], [7.72, 0.87, 2.58], [8.75, 6.73, 6.5], [2.86, 1.59, 3.57], [6.65, 6.35, 5.36], [0.33, 7.23, 0.18], [1.85, 3.69, 0.82], [5.44, 7.13, 7.55], [8.85, 6.67, 3.92], [7.98, 7.17, 8.78], [1.18, 9.67, 6.57], [0.77, 1.44, 4.83], [9.47, 4.54, 7.33], [6.69, 2.38, 4.75], [7.21, 9.32, 0.24], [5.51, 0.92, 8.6], [5.92, 5.71, 9.42], [8.66, 0.8, 6.38], [4.94, 3.02, 6.88], [2.45, 2.95, 8.35], [4.88, 2.74, 2.97], [6.27, 3.33, 8.98], [4.54, 5.39, 6.11], [2.92, 9.41, 2.49], [3.2, 0.9, 9.77], [5.02, 0.76, 6.19], [7.04, 5.23, 7.43], [7.92, 1.4, 8.73], [3.97, 4.82, 8.41], [7.57, 3.0, 6.92], [9.41, 4.78, 0.02], [9.37, 9.39, 8.61], [0.71, 1.69, 0.06], [1.86, 5.58, 6.77], [1.0, 7.96, 2.79], [3.69, 9.11, 7.69], [4.38, 6.5, 4.01]]}}, "density": {"method": "The volume that VASP's r²SCAN gave after the learned potential's quench.", "known_error": "Against 31 measured amorphous metals it was 3% high on average, and its root-mean-square error in a change was 9%.", "g_per_cm3": 7.29}}